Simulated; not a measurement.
{"material": "amorphous SiO₂/largely crystalline HfO₂ with an oxide layer of 75% Ga and 25% Sm", "family": "dipole layers between amorphous silica and largely crystalline hafnia", "design": {"dopant": "Ga", "codopant": "Sm", "share": 25}, "added_cations_1e14_per_cm2": {"Ga": 5.44, "Sm": 1.81}, "method": "Learned potentials made this structure. NEP89 quenched the two films, and PET-MAD relaxed them, and then, with every mass set to 25 u, melted the middle of the stack at 5000 K, held it at 3200 K for 4.5 ps, cooled it to 1400 K in 9 ps and then to 100 K, and relaxed it. r²SCAN in our DFT code at 500 eV (PAW, Γ point, dipole correction) then relaxed it for up to 12 steps, towards 0.12 eV/Å. Atoms tagged 0 stayed where the potentials put them, and those tagged 2 moved as one body. The undoped stacks' and crystalline oxides' values were calculated beforehand in our DFT code, with the same PAW files. A threshold shift is the vacuum step of a blank, which is the same stack with a layer of HfO₂, less this stack's. The learned potential is poor for open 4f shells, so it melted Y in place of Sm, and only the DFT relaxation tells the two apart. There Sm is trivalent, with its 4f electrons held in the core, so their levels are left out of the gap.", "check_against_measurements": "This method missed its check: for six elements, differences between mean shifts were 0.32 V off, where 0.25 was allowed and predicting no change gives 0.44. That supports a large change's direction, and not its size. The other quantities are unchecked. No measured shift was compared for Ga. No measured shift was compared for Sm.", "limits": "There is no silicon channel, gate metal or fixed charge, and the layer was put at the interface by hand. The potentials have no explicit long-range electrostatics. PET-MAD's energies favour large dipoles more than r²SCAN's do, so it probably exaggerates differences between layers. The slab's free faces can set its gap. The melt's height is fixed by an assumed volume for each oxide, which the added thickness mostly repeats.", "note": "This is one small glass. Its step scatters from glass to glass by 0.6 to 1.2 V, depending on the layer, so only the mean of many is a prediction. A state's shares are as our DFT code divides it among the atoms, and another division would give other shares.", "caution": "Some of these results are doubtful; see the notes after them.", "zero_of_the_shifts": "The blank only adds HfO₂ to HfO₂, which should shift nothing, yet its vacuum step lies 0.26 ± 0.05 V from that of the stack with no layer, for an unknown cause. So the zero of these shifts is unsure by about that much, and those from the blank were mostly more negative than the measured ones. This layer's mean shift is negative from the blank and positive from the stack with no layer, so the calculation doesn't show which way it moves a threshold.", "threshold_shift_of_all_cells_V": {"mean": -0.118, "standard_error": 0.086, "cells": 127, "mean_from_the_stack_with_no_layer": 0.145}, "r2SCAN": {"vacuum_step_hafnia_less_silica_eV": -1.155, "slab_gap_eV": 3.988, "highest_filled_state_shares": {"Si": 0.0, "O": 0.95, "Hf": 0.04, "Ga": 0.0, "Sm": 0.0}, "lowest_empty_state_shares": {"Si": 0.02, "O": 0.56, "Hf": 0.21, "Ga": 0.17, "Sm": 0.03}, "threshold_shift_V": -0.686, "largest_force_left_eV_per_angstrom": 0.096, "dopants": {"Ga": {"effective_coordination_number": 3.89, "oxygen_bond_angstrom": 1.854, "share_of_its_oxygens_on_Si": 0.26, "share_of_its_oxygens_on_Hf": 0.74}, "Sm": {"effective_coordination_number": 4.88, "oxygen_bond_angstrom": 2.3, "share_of_its_oxygens_on_Si": 0.5, "share_of_its_oxygens_on_Hf": 0.7}}, "Si_O_Si_bridges": 42, "oxygens_on_one_Si": 12, "O_O_bonds": 0}, "structure_from_the_learned_potentials": {"cell_angstrom": [10.5, 10.5, 29.0], "elements": "Si O O O O Si Si O O O Si O Si O O Si Si O Si Si O O O O O O O Si O O Si O O O O O O O Si O Si Si O O Si O Si O O O O Si O O O O Si O O O Si O O Si O O Si O O Si Si Si O O O O Hf O O Hf Hf O O O O O Hf O O O O O Hf O O O Hf O O O O O O Hf O O Hf Hf Hf O O O O O Hf O O Hf Hf Hf O O Hf O O Hf O O O O Hf Hf O O Hf O Hf O Hf Hf O Hf Hf O O Ga O O O O O O O Sm Ga Ga O Sm Ga O O Ga O Ga", "tags": "11111010010010001101010101001101001111001001101010010010000111100101101111211121121112111212112221221111212212122111111222222121212211222212222211111111111111111111", "positions_angstrom": [[4.977, 2.492, 15.717], [6.101, 6.854, 11.564], [0.782, 8.82, 11.675], [8.19, 0.428, 13.566], [9.024, 2.776, 13.486], [1.683, 9.349, 5.982], [9.082, 7.054, 9.599], [3.358, 4.165, 8.578], [4.925, 0.256, 5.74], [8.036, 8.185, 10.154], [9.61, 0.079, 6.167], [5.833, 0.377, 8.207], [2.963, 1.83, 11.342], [0.012, 7.313, 8.859], [5.95, 8.423, 5.411], [5.747, 9.278, 8.477], [8.388, 2.803, 10.005], [1.627, 2.717, 11.203], [7.364, 8.308, 6.255], [4.001, 3.798, 13.344], [2.105, 6.207, 7.826], [0.211, 4.468, 12.334], [8.967, 1.576, 5.989], [7.348, 5.261, 20.065], [4.511, 8.769, 7.531], [5.512, 8.88, 9.998], [7.072, 8.589, 7.838], [4.584, 9.181, 5.937], [9.885, 3.45, 10.027], [2.516, 0.362, 11.879], [1.116, 0.447, 8.288], [3.908, 2.442, 12.473], [8.209, 4.13, 6.679], [3.106, 8.949, 5.259], [6.704, 9.324, 12.202], [8.991, 8.508, 12.99], [8.354, 1.607, 11.134], [5.318, 0.962, 15.38], [8.014, 2.541, 6.911], [8.266, 6.064, 8.579], [7.714, 9.396, 13.462], [0.682, 6.831, 7.454], [0.907, 7.991, 6.376], [10.475, 0.735, 12.313], [6.637, 8.285, 10.991], [1.533, 2.036, 8.272], [9.021, 1.411, 12.602], [8.243, 2.182, 8.483], [1.402, 5.082, 10.072], [2.145, 10.183, 7.294], [6.48, 2.259, 6.503], [1.033, 10.393, 11.426], [10.131, 0.107, 7.724], [10.202, 5.732, 6.798], [5.205, 3.439, 14.39], [7.892, 6.78, 6.086], [8.597, 5.654, 7.029], [3.987, 2.076, 7.313], [8.492, 9.428, 5.847], [9.647, 6.679, 11.113], [10.216, 5.454, 13.455], [3.624, 6.418, 10.055], [7.37, 3.914, 10.587], [5.31, 1.259, 6.944], [0.48, 10.253, 5.288], [3.625, 1.849, 9.874], [3.064, 2.584, 8.511], [1.007, 0.028, 9.829], [10.442, 4.984, 14.986], [2.675, 5.5, 9.146], [10.163, 7.808, 12.186], [0.644, 3.938, 10.879], [0.507, 6.893, 13.265], [3.846, 5.198, 16.556], [2.034, 9.154, 21.927], [3.664, 2.192, 19.243], [8.732, 6.866, 19.576], [9.338, 8.556, 18.632], [9.032, 9.154, 21.925], [5.543, 1.115, 19.65], [2.086, 6.173, 19.517], [3.784, 8.828, 23.74], [3.868, 5.059, 19.955], [1.159, 2.049, 18.417], [0.264, 0.003, 20.076], [2.03, 1.182, 21.725], [0.44, 8.471, 16.882], [0.289, 5.151, 20.036], [9.111, 3.042, 18.709], [5.533, 3.902, 21.925], [6.065, 3.02, 19.285], [9.034, 3.906, 21.929], [5.567, 6.568, 19.709], [7.03, 7.831, 19.615], [3.783, 1.135, 23.68], [0.282, 6.387, 23.69], [3.785, 10.267, 22.209], [4.666, 4.927, 12.396], [7.284, 6.386, 23.685], [2.034, 3.906, 21.924], [8.553, 5.849, 17.838], [7.338, 0.177, 20.015], [6.53, 6.207, 15.323], [4.262, 3.796, 18.225], [0.286, 3.576, 23.739], [3.806, 7.542, 19.303], [5.533, 7.682, 23.315], [0.282, 10.269, 22.21], [7.486, 4.002, 18.167], [7.282, 3.576, 23.741], [1.856, 4.606, 18.055], [0.282, 8.83, 23.738], [9.031, 1.182, 21.729], [3.864, 10.308, 20.161], [1.994, 4.681, 15.891], [4.95, 8.262, 16.836], [8.268, 3.941, 16.146], [9.06, 10.498, 18.78], [8.416, 6.021, 15.743], [9.032, 7.682, 23.316], [9.034, 6.433, 21.731], [3.785, 6.386, 23.687], [5.533, 2.43, 23.315], [5.531, 1.181, 21.729], [0.283, 1.136, 23.682], [2.079, 0.792, 19.608], [7.281, 8.827, 23.74], [1.597, 9.298, 15.26], [5.531, 6.429, 21.732], [7.052, 8.966, 14.829], [9.033, 2.431, 23.315], [2.032, 7.683, 23.319], [1.163, 7.426, 18.438], [5.78, 5.492, 18.036], [0.284, 5.021, 22.216], [5.534, 9.152, 21.923], [3.784, 5.02, 22.214], [7.284, 1.135, 23.686], [6.259, 10.011, 16.352], [7.284, 5.018, 22.214], [2.032, 6.433, 21.734], [2.033, 2.431, 23.311], [7.284, 10.269, 22.212], [3.783, 3.577, 23.739], [1.782, 6.694, 15.763], [5.16, 6.468, 16.455], [10.39, 10.408, 17.111], [7.746, 0.306, 17.271], [2.663, 4.308, 14.037], [8.607, 5.699, 13.546], [0.734, 2.787, 15.794], [5.831, 3.133, 16.924], [9.497, 7.637, 15.891], [6.898, 4.896, 12.374], [0.327, 3.635, 18.808], [2.154, 7.791, 14.341], [5.183, 10.463, 18.038], [1.68, 0.911, 16.338], [9.589, 3.159, 15.187], [3.434, 2.631, 16.339], [2.39, 10.033, 17.968], [3.939, 9.105, 18.328], [3.428, 7.578, 13.116], [4.14, 6.633, 11.774]]}, "structure_after_r2SCAN": {"cell_angstrom": [10.5, 10.5, 29.0], "elements": "Si O O O O Si Si O O O Si O Si O O Si Si O Si Si O O O O O O O Si O O Si O O O O O O O Si O Si Si O O Si O Si O O O O Si O O O O Si O O O Si O O Si O O Si O O Si Si Si O O O O Hf O O Hf Hf O O O O O Hf O O O O O Hf O O O Hf O O O O O O Hf O O Hf Hf Hf O O O O O Hf O O Hf Hf Hf O O Hf O O Hf O O O O Hf Hf O O Hf O Hf O Hf Hf O Hf Hf O O Ga O O O O O O O Sm Ga Ga O Sm Ga O O Ga O Ga", "tags": "11111010010010001101010101001101001111001001101010010010000111100101101111211121121112111212112221221111212212122111111222222121212211222212222211111111111111111111", "positions_angstrom": [[5.275, 1.93, 15.621], [6.153, 6.666, 11.487], [0.97, 8.528, 11.558], [8.325, 0.162, 13.536], [9.276, 2.475, 13.409], [1.683, 9.349, 5.982], [9.124, 6.969, 9.627], [3.358, 4.165, 8.578], [4.925, 0.256, 5.74], [8.097, 8.088, 10.196], [9.61, 0.079, 6.167], [5.833, 0.377, 8.207], [3.044, 1.627, 11.263], [0.012, 7.313, 8.859], [5.95, 8.423, 5.411], [5.747, 9.278, 8.477], [8.458, 2.638, 10.043], [1.714, 2.531, 11.16], [7.364, 8.308, 6.255], [4.176, 3.433, 13.343], [2.105, 6.207, 7.826], [0.421, 4.27, 12.344], [8.967, 1.576, 5.989], [7.69, 4.475, 20.026], [4.511, 8.769, 7.531], [5.586, 8.836, 10.003], [7.072, 8.589, 7.838], [4.584, 9.181, 5.937], [9.948, 3.3, 10.059], [2.641, 0.124, 11.73], [1.116, 0.447, 8.288], [4.03, 2.145, 12.398], [8.209, 4.13, 6.679], [3.106, 8.949, 5.259], [6.787, 9.069, 12.268], [9.209, 8.306, 12.926], [8.505, 1.348, 11.072], [5.652, 0.409, 15.273], [8.014, 2.541, 6.911], [8.266, 6.064, 8.579], [7.899, 9.108, 13.44], [0.682, 6.831, 7.454], [0.907, 7.991, 6.376], [10.603, 0.398, 12.283], [6.67, 8.135, 10.981], [1.533, 2.036, 8.272], [9.164, 1.114, 12.538], [8.243, 2.182, 8.483], [1.427, 4.968, 10.05], [2.145, 10.183, 7.294], [6.48, 2.259, 6.503], [1.154, 10.118, 11.346], [10.131, 0.107, 7.724], [10.202, 5.732, 6.798], [5.403, 2.963, 14.328], [7.892, 6.78, 6.086], [8.597, 5.654, 7.029], [3.987, 2.076, 7.313], [8.492, 9.428, 5.847], [9.723, 6.473, 11.091], [10.461, 5.195, 13.517], [3.627, 6.37, 10.088], [7.444, 3.689, 10.703], [5.31, 1.259, 6.944], [0.48, 10.253, 5.288], [3.681, 1.766, 9.796], [3.064, 2.584, 8.511], [1.03, -0.1, 9.78], [10.71, 4.585, 14.994], [2.675, 5.5, 9.146], [10.36, 7.547, 12.159], [0.742, 3.772, 10.857], [0.708, 6.647, 13.271], [4.09, 4.614, 16.633], [2.379, 8.278, 21.903], [3.983, 1.439, 19.258], [9.099, 6.15, 19.596], [9.584, 7.907, 18.656], [9.378, 8.278, 21.902], [5.874, 0.362, 19.623], [2.408, 5.404, 19.521], [4.13, 7.952, 23.716], [4.215, 4.272, 19.924], [1.489, 1.305, 18.468], [0.612, -0.801, 20.073], [2.375, 0.306, 21.702], [0.732, 7.859, 17.029], [0.638, 4.294, 20.058], [9.42, 2.282, 18.61], [5.878, 3.027, 21.902], [6.389, 2.248, 19.187], [9.379, 3.03, 21.905], [5.906, 5.804, 19.7], [7.375, 7.053, 19.707], [4.128, 0.259, 23.656], [0.627, 5.512, 23.666], [4.13, 9.391, 22.185], [4.752, 4.658, 12.454], [7.629, 5.51, 23.661], [2.38, 3.03, 21.9], [8.89, 5.188, 17.858], [7.614, -0.632, 20.014], [6.771, 5.628, 15.231], [4.584, 3.028, 18.205], [0.631, 2.7, 23.715], [4.112, 6.754, 19.246], [5.878, 6.806, 23.292], [0.628, 9.393, 22.186], [7.811, 3.305, 18.113], [7.627, 2.7, 23.717], [2.134, 3.885, 18.05], [0.628, 7.954, 23.715], [9.376, 0.306, 21.705], [4.207, 9.476, 20.117], [2.224, 4.207, 15.957], [5.333, 7.61, 16.868], [8.538, 3.428, 16.082], [9.358, 9.85, 18.826], [8.662, 5.522, 15.808], [9.378, 6.806, 23.292], [9.38, 5.558, 21.708], [4.13, 5.51, 23.664], [5.878, 1.555, 23.291], [5.876, 0.305, 21.705], [0.628, 0.26, 23.658], [2.409, -0.005, 19.602], [7.627, 7.952, 23.716], [1.758, 8.797, 15.304], [5.876, 5.553, 21.708], [7.357, 8.506, 14.793], [9.378, 1.555, 23.291], [2.378, 6.807, 23.296], [1.278, 6.631, 18.596], [6.147, 4.81, 17.984], [0.629, 4.145, 22.193], [5.879, 8.277, 21.9], [4.129, 4.144, 22.19], [7.629, 0.259, 23.662], [6.52, 9.453, 16.346], [7.629, 4.142, 22.19], [2.377, 5.558, 21.711], [2.379, 1.555, 23.288], [7.63, 9.393, 22.188], [4.128, 2.701, 23.716], [2.054, 6.236, 15.858], [5.456, 5.808, 16.459], [10.635, 9.791, 17.194], [7.972, -0.307, 17.338], [2.852, 3.858, 14.105], [8.877, 5.459, 13.631], [0.968, 2.338, 15.853], [6.157, 2.527, 16.827], [9.775, 7.096, 15.982], [7.042, 4.717, 12.548], [0.633, 2.876, 18.786], [2.353, 7.345, 14.406], [5.35, 9.863, 17.954], [1.944, 0.344, 16.325], [9.889, 2.739, 15.105], [3.766, 2.017, 16.321], [2.621, 9.192, 17.968], [4.252, 8.372, 18.321], [3.614, 7.264, 13.172], [4.257, 6.364, 11.778]]}, "notes_on_the_results": {"known_limit": "Where our DFT code holds a lanthanide's 4f shell in the core, it uses pslibrary's PAW files with an added f projector. That projector was set by agreement with VASP, so a repeat in VASP isn't wholly independent. "}, "run_times": ["melt and quench of 2 cells with the learned potential PET-MAD, 64 runs (164 atoms): 2,119 to 5,181 s each on 4 vCPUs (AMD EPYC, Intel Xeon).", "r²SCAN relaxation in our DFT code, 128 runs (164 atoms): 123 to 855 s each on 16 vCPUs (AMD EPYC, Intel Xeon).", "HSE06 single point in our DFT code, 4 runs (164 atoms): 440 to 937 s each on 16 vCPUs (AMD EPYC, Intel Xeon)."]}